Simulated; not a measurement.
{"formula": "K3MnZr2S6", "space_group": "C2/m", "property": "relaxed structure and formation energy", "method": {"name": "r²SCAN", "program": "dft", "known_error": "On magnetic metals in our tests, it missed measured formation enthalpies by 0.08 eV per atom and volumes by 2% on average. Its competing phases and elements may have used any of our builds. Put on one zero, their energies agreed within 0.13 meV per atom in nine of ten, but about one magnetic run in fifty ended in another state."}, "notes": ["A learned potential took the relaxation's first steps, and DFT finished it. No distortion of lower symmetry was looked for, except any that an order of spins or orbitals brings, so the crystal may be unstable against one.", "The hull is built from a list of measured and predicted phases of these elements, in the same method. Most of those were relaxed by a learned potential and then loosely by DFT, which in a few left the potential's cell as it was.", "In our tests the cohesive energies of 22 transition metals missed by 0.4 eV per atom on average, and a compound carries its elements' errors in proportion.", "The states at the Fermi level are averaged over about 0.1 eV.", "A label such as K1 counts that element's sites, in the structure's order.", "The formation energy is relative to bcc K, antiferromagnetic δ-Mn (lower in r²SCAN than its usual form), ω-Zr (lower in r²SCAN than its usual form) and orthorhombic S₈.", "Our list of phases has no other structure of this formula, so none was compared.", "Without a U, r²SCAN can turn an insulating sulfide or selenide with moments into a metal, as r²SCAN did GaV₄S₈ in our tests, though most such metals had no gap in HSE06 either.", "r²SCAN can give a metal moments that are too large, or that the real one lacks, and can choose the wrong order."], "structure": {"cell": {"a": 6.583, "b": 11.403, "c": 7.623, "beta": 106.71}, "sites": [["K", "2a", 0, 0, 0], ["K", "4g", 0, 0.3354, 0], ["Mn", "2d", 0, 0.5, 0.5], ["Zr", "4h", 0, 0.1669, 0.5], ["S", "4i", 0.2286, 0, 0.6958], ["S", "8j", 0.2341, 0.3315, 0.6966]], "relaxed_in": "r²SCAN", "before_relaxation": {"source": "a calculated one from the Alexandria database", "space_group": "C2/m", "cell": {"a": 6.594, "b": 11.421, "c": 7.67, "beta": 106.64}, "sites": [["K", "2a", 0, 0, 0], ["K", "4g", 0, 0.3348, 0], ["Mn", "2d", 0, 0.5, 0.5], ["Zr", "4h", 0, 0.1668, 0.5], ["S", "4i", 0.2298, 0, 0.6954], ["S", "8j", 0.233, 0.3323, 0.6958]]}}, "values": {"formation_energy_eV_per_atom": -1.627, "energy_above_hull_meV_per_atom": 30, "cohesive_energy_eV_per_atom": 4.53, "band_gap_eV": 0.0, "states_at_fermi_level_per_eV_per_atom": 0.28, "unenhanced_sommerfeld_coefficient_mJ_per_K2_per_mol_of_atoms": 0.67, "density_g_per_cm3": 3.31, "volume_Å3_per_atom": 22.84, "magnetic_order": "antiferromagnetic", "kind_of_order_is_decided_in_this_method": true, "net_moment_μB_per_formula_unit": 0.0, "dimensions_of_bonding": 3, "is_polar": false, "nearest_neighbours_Å": {"Zr–S": 2.61, "Mn–S": 2.64, "K–S": 3.11}, "neighbours": {"K1": "6 S (2 at 3.11 and 4 at 3.13 Å)", "K2": "6 S (4 at 3.12 and 2 at 3.13 Å)", "Mn": "6 S at 2.64 Å [MnS₆ octahedron, angles 87 to 93°]", "Zr": "6 S at 2.61 Å [ZrS₆ octahedron, angles 86 to 93°]", "S1": "2 Zr at 2.61 Å, 1 Mn at 2.64 Å and 3 K (1 at 3.11 and 2 at 3.12 Å)", "S2": "2 Zr at 2.61 Å, 1 Mn at 2.64 Å and 3 K (1 at 3.12 and 2 at 3.13 Å)"}, "shortest_distances_of_other_pairs_Å": {"K–K": 3.76, "Zr–Zr": 3.8, "Mn–Zr": 3.8}, "lowest_mixture_of_other_formulas": [{"formula": "K2ZrS3", "space_group": "C2/m", "share_of_atoms": 0.417, "formation_energy_eV_per_atom": -1.727, "structure_is_by_analogy": true}, {"formula": "K2Zr3S6", "space_group": "C2/m", "share_of_atoms": 0.306, "formation_energy_eV_per_atom": -1.832, "structure_is_from": "Alexandria"}, {"formula": "K2Mn3S4", "space_group": "P2/c", "share_of_atoms": 0.25, "formation_energy_eV_per_atom": -1.301, "structure_is_from": "the Materials Project"}, {"formula": "ZrS", "space_group": "P-6m2", "share_of_atoms": 0.028, "formation_energy_eV_per_atom": -1.859, "structure_is_by_analogy": true}], "energy_above_that_mixture_meV_per_atom": 30}, "notes_on_the_results": {"notes": ["Through its 6 S, Mn shares edges with 6 Zr. Through its 6 S, Zr shares edges with 3 Mn and 3 Zr. That count leaves out K.", "Its Fermi level lies about 0.4 eV above a gap of about 1.2 eV, with 2 electrons between them for every 24 atoms."]}, "run_times": {"relaxation_and_ground_state": ["The learned potential PET-OMat, first guess at the structure, which DFT may not use (12 atoms): 9 s on 4 vCPUs (AMD EPYC).", "r²SCAN single point (12 atoms, 32 k-points, spin-polarised): 21 s on 4 vCPUs (Intel Xeon).", "r²SCAN single point, 13 runs (spin-polarised): from 11 s (12 atoms, 240 k-points, light settings) to 68 s (12 atoms, 384 k-points) on 16 vCPUs (Intel Xeon), summing to 5.9 min.", "r²SCAN relaxation (12 atoms, 180 k-points, spin-polarised, 6 steps): 41 s on 16 vCPUs (Intel Xeon).", "r²SCAN single point with band energies (24 atoms, 192 k-points, bands at 117 k-points, spin-polarised): 1.7 min on 16 vCPUs (Intel Xeon).", "Together these used 2.2 vCPU-hours."]}}